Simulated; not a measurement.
{"formula": "Hg2BeTe3", "space_group": "Cmc2_1", "property": "self-trapping of a carrier as a small polaron", "of": {"carrier": "hole"}, "method": {"name": "r²SCAN+rVV10 supercell at one k-point, searched from several distortions in PBEsol, with the carrier's self-interaction avoided by taking its energy from an orbital of the distorted, neutral cell and its forces from a run with a twentieth of it", "program": "VASP 6.6.1, with our DFT code for the permittivities", "known_error": "In 34 cases in oxides and halides, of which only three were free holes, it agreed with measurement on whether a carrier traps itself."}, "notes": ["The values leave out spin–orbit coupling.", "The remaining notes are on the crystal's structure and ground state.", "Without spin–orbit coupling, a narrow gap in r²SCAN+rVV10 of a compound of Sb, Te, Hg or Tl can be too wide as well as too narrow.", "With spin–orbit coupling a gap in r²SCAN+rVV10 is usually too narrow, so it needn't be nearer the real one than the gap without."], "caution": "Some of these results are doubtful; see the notes after them.", "values": {"trapping_energy_eV": 0.0}, "structure": {"cell": {"a": 13.102, "b": 7.596, "c": 7.195}, "sites": [["Hg", "8b", 0.1584, 0.1696, 0], ["Be", "4a", 0, 0.3459, 0.494], ["Te", "4a", 0, 0.3686, 0.8377], ["Te", "8b", 0.1506, 0.1866, 0.391]], "relaxed_in": "r²SCAN+rVV10", "starting_structure": "a calculated one from the Open Quantum Materials Database"}, "ground_state": {"method": "r²SCAN+rVV10", "program": "our DFT code", "energy_above_hull_meV_per_atom": 13, "magnetic_order": "none"}, "notes_on_the_results": {"notes": ["The supercell has 48 atoms, and its images lie 10.5 Å apart. In that cell, at one mean-value k-point, away from Γ, VASP relaxed five starting distortions with PBEsol, in which none bound the hole, and then the likeliest of them with r²SCAN+rVV10. In r²SCAN+rVV10, at that k-point, the undistorted cell's highest filled orbital is 78% on Te and 18% on Hg, counting only what lies within spheres about the atoms.", "No self-trapped hole was found. From the likeliest starting structure it spread too far to count as localised in both functionals, even when the forces that it exerts on the atoms were artificially increased. So the trapping energy is given as 0. A large polaron, wider than the cell, isn't ruled out.", "A starting distortion around a single atom was calculated for Te and Hg, and for no other element. The valence-band top is mixed with Hg's 5d levels, which r²SCAN+rVV10 puts too high. That favours a free hole, so a hole that would trap itself may have been missed."]}, "run_times": {"this_property": ["Our DFT code, r²SCAN single point, 2 runs (12 atoms): 13 s (36 k-points) and 36 s (120 k-points) on 4 vCPUs (AMD EPYC).", "Our DFT code, r²SCAN single point with band energies (12 atoms, 72 k-points, bands at 76 k-points): 22 s on 16 vCPUs (Intel Xeon).", "Our DFT code, r²SCAN single point with band energies (12 atoms, 72 k-points, bands at 4 k-points): 22 s on 4 vCPUs (AMD EPYC).", "Our DFT code, r²SCAN DFPT Γ-point phonons, permittivity and Born charges with their ground state (12 atoms, 72 k-points, further k-points of its own for the field's response): 1.9 min on 16 vCPUs (AMD EPYC)."]}}